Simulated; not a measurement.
{"material": "amorphous SiO₂/largely crystalline HfO₂ with an oxide layer of 75% Sr and 25% Mg", "family": "dipole layers between amorphous silica and largely crystalline hafnia", "design": {"dopant": "Mg", "codopant": "Sr", "share": 75}, "added_cations_1e14_per_cm2": {"Mg": 1.81, "Sr": 5.44}, "method": "Learned potentials made this structure. NEP89 quenched the two films, and PET-MAD relaxed them, and then, with every mass set to 25 u, melted the middle of the stack at 5000 K, held it at 3200 K for 4.5 ps, cooled it to 1400 K in 9 ps and then to 100 K, and relaxed it. r²SCAN at 500 eV (PAW, Γ point, dipole correction) then relaxed it for up to 12 steps, towards 0.12 eV/Å. Atoms tagged 0 stayed where the potentials put them, and those tagged 2 moved as one body. The undoped stacks' and crystalline oxides' values were calculated beforehand in the DFT code, with the same PAW files. A threshold shift is the vacuum step of a blank, which is the same stack with a layer of HfO₂, less this stack's.", "check_against_measurements": "This method missed its check: for six elements, differences between mean shifts were 0.32 V off, where 0.25 was allowed and predicting no change gives 0.44. That supports a large change's direction, and not its size. The other quantities are unchecked. Measured with Sr alone, in other stacks: the most negative of five caps of unknown dose (Kirsch et al., Applied Physics Letters, 2008), whose shifts were 0.25 to 0.6 V in size (Sivasubramani et al., VLSI Symposium 2007).", "limits": "There is no silicon channel, gate metal or fixed charge, and the layer was put at the interface by hand. The potentials have no explicit long-range electrostatics. PET-MAD's energies favour large dipoles more than r²SCAN's do, so it probably exaggerates differences between layers. The slab's free faces can set its gap. The melt's height is fixed by an assumed volume for each oxide, which the added thickness mostly repeats.", "note": "This is one small glass. Its step scatters from glass to glass by 0.6 to 1.2 V, depending on the layer, so only the mean of many is a prediction. A state's shares are as the DFT code divides it among the atoms, and another division would give other shares.", "zero_of_the_shifts": "The blank only adds HfO₂ to HfO₂, which should shift nothing, yet its vacuum step lies 0.26 ± 0.05 V from that of the stack with no layer, for an unknown cause. So the zero of these shifts is unsure by about that much, and those from the blank were mostly more negative than the measured ones.", "threshold_shift_of_all_cells_V": {"mean": -1.016, "standard_error": 0.078, "cells": 127, "mean_from_the_stack_with_no_layer": -0.744}, "r2SCAN": {"vacuum_step_hafnia_less_silica_eV": 0.15, "slab_gap_eV": 3.626, "highest_filled_state_shares": {"Si": 0.0, "O": 0.95, "Hf": 0.05, "Mg": 0.0, "Sr": 0.0}, "lowest_empty_state_shares": {"Si": 0.04, "O": 0.58, "Hf": 0.3, "Mg": 0.01, "Sr": 0.07}, "threshold_shift_V": -1.677, "largest_force_left_eV_per_angstrom": 0.079, "dopants": {"Mg": {"effective_coordination_number": 3.84, "oxygen_bond_angstrom": 1.991, "share_of_its_oxygens_on_Si": 0.57, "share_of_its_oxygens_on_Hf": 0.57}, "Sr": {"effective_coordination_number": 5.34, "oxygen_bond_angstrom": 2.557, "share_of_its_oxygens_on_Si": 0.47, "share_of_its_oxygens_on_Hf": 0.65}}, "Si_O_Si_bridges": 41, "oxygens_on_one_Si": 14, "O_O_bonds": 0}, "structure_from_the_learned_potentials": {"cell_angstrom": [10.5, 10.5, 29.0], "elements": "Si Si O O Si O Si O Si Si O O O O O O Si O O Si O O Si O O O O O Si O O O O Si O O Si Si O O Si O Si Si O O Si Si O O O O O O Si O O O O O O O Si O O Si O Si Si O O Si O O O Hf Hf O Hf Hf O Hf Hf O O O O O O Hf O O O O O O O O O Hf Hf O O O Hf Hf O O O Hf O O O O Hf O Hf O O Hf Hf O Hf Hf Hf Hf O O O O O Hf O Hf O O O O O Hf O O O Hf Mg O Sr Sr Sr Sr O Mg O O Sr O Sr O O O", "tags": "1010111100011110001000011011000000011001111000111010100111000110000100011122122211121221221112212221211211121222212111221211212111222211212111221111111111111111", "positions_angstrom": [[10.06, 3.312, 11.976], [3.743, 7.962, 6.217], [9.583, 7.371, 12.787], [6.683, 7.696, 8.112], [9.31, 6.11, 11.832], [1.278, 7.883, 9.557], [5.641, 9.173, 13.274], [2.706, 5.632, 9.274], [7.82, 4.75, 7.27], [2.595, 2.684, 7.547], [5.491, 1.182, 6.384], [7.061, 2.886, 17.376], [6.064, 6.769, 10.493], [6.008, 0.215, 12.725], [3.476, 1.159, 13.0], [7.615, 5.301, 8.789], [2.109, 6.927, 8.527], [10.08, 1.79, 8.383], [4.132, 8.802, 12.925], [6.416, 6.373, 8.997], [4.412, 10.348, 8.346], [3.906, 3.559, 7.866], [4.159, 0.345, 6.809], [0.957, 9.124, 12.993], [6.574, 7.917, 12.777], [9.396, 4.462, 7.107], [4.5, 0.895, 10.694], [6.532, 9.783, 10.117], [6.806, 7.455, 6.501], [1.114, 6.364, 7.395], [6.284, 1.548, 8.88], [2.072, 2.208, 8.983], [2.573, 7.153, 5.365], [4.028, 4.717, 8.987], [5.128, 5.672, 8.334], [0.04, 3.239, 10.425], [10.11, 7.917, 9.618], [6.64, 1.864, 7.315], [7.368, 5.939, 6.245], [3.175, 4.041, 12.995], [7.598, 1.362, 17.306], [10.242, 4.908, 12.32], [9.95, 8.925, 12.455], [9.496, 8.738, 6.573], [3.752, 9.564, 5.917], [1.523, 3.654, 6.873], [4.883, 1.286, 12.239], [0.615, 1.944, 9.632], [4.402, 4.185, 10.478], [0.493, 5.216, 5.177], [7.774, 5.656, 12.104], [6.892, 3.44, 7.038], [5.448, 2.812, 12.396], [9.544, 8.254, 8.134], [1.056, 6.641, 5.803], [9.599, 6.516, 10.267], [9.765, 8.998, 10.776], [0.585, 2.543, 12.964], [3.296, 7.754, 7.782], [2.926, 1.389, 6.656], [8.011, 1.134, 6.917], [8.929, 10.02, 12.997], [4.508, 4.138, 12.105], [10.473, 7.84, 5.62], [5.292, 7.533, 5.885], [9.605, 1.288, 6.889], [10.063, 10.273, 6.507], [5.488, 0.258, 9.511], [0.107, 3.94, 6.169], [7.954, 8.522, 6.03], [10.096, 2.412, 5.781], [6.406, 6.508, 12.034], [8.447, 4.546, 19.221], [4.553, 7.322, 15.623], [1.93, 3.983, 22.006], [8.65, 0.482, 23.388], [5.595, 9.09, 16.687], [4.648, 7.488, 21.812], [3.403, 0.484, 23.397], [6.064, 2.234, 22.287], [1.668, 7.866, 15.58], [0.998, 5.079, 16.608], [2.171, 2.38, 13.979], [9.901, 3.987, 21.801], [0.43, 2.172, 20.146], [9.9, 0.485, 21.805], [4.699, 2.238, 23.764], [7.145, 7.56, 17.248], [4.649, 0.488, 21.809], [0.817, 5.734, 22.287], [6.413, 0.215, 17.431], [10.013, 5.408, 15.3], [10.23, 6.488, 17.667], [9.898, 7.486, 21.802], [1.929, 7.486, 22.007], [8.488, 1.122, 18.646], [9.947, 2.237, 23.761], [7.507, 9.235, 23.811], [7.507, 5.73, 23.816], [10.057, 0.436, 19.591], [6.064, 9.234, 22.289], [1.594, 0.867, 15.239], [1.98, 7.742, 18.833], [2.256, 2.235, 23.823], [0.086, 7.501, 19.526], [10.198, 3.997, 19.675], [3.796, 9.66, 17.049], [2.258, 9.235, 23.822], [3.137, 1.967, 18.019], [3.402, 7.485, 23.399], [7.179, 0.484, 21.996], [4.649, 3.992, 21.812], [1.929, 0.485, 22.009], [6.048, 9.205, 20.162], [0.816, 2.234, 22.291], [5.999, 2.323, 20.153], [8.924, 6.909, 16.156], [6.185, 5.807, 20.139], [9.948, 9.231, 23.762], [8.653, 7.481, 23.388], [6.575, 3.852, 19.143], [7.506, 2.232, 23.81], [1.557, 1.834, 17.102], [6.846, 7.635, 19.462], [0.815, 9.234, 22.29], [2.867, 7.843, 17.108], [7.179, 3.985, 21.997], [8.737, 8.206, 19.298], [0.462, 3.574, 17.818], [5.214, 5.548, 12.634], [7.176, 7.482, 22.004], [3.402, 3.984, 23.398], [9.948, 5.732, 23.759], [8.652, 3.982, 23.386], [2.767, 5.778, 17.118], [0.58, 0.331, 17.933], [4.699, 5.735, 23.773], [6.254, 9.4, 14.8], [2.256, 5.735, 23.818], [5.677, 6.079, 16.697], [5.192, 4.696, 17.97], [0.763, 5.634, 20.146], [4.701, 9.237, 23.768], [6.062, 5.732, 22.295], [8.19, 10.086, 14.78], [0.594, 0.697, 10.582], [8.276, 3.537, 14.74], [8.336, 0.685, 10.928], [2.454, 9.934, 11.266], [4.506, 0.569, 19.337], [1.824, 3.497, 15.601], [0.772, 9.495, 15.013], [8.609, 2.765, 12.313], [0.56, 9.311, 20.236], [3.607, 5.888, 19.699], [7.293, 5.642, 15.604], [2.949, 6.9, 13.759], [4.966, 7.509, 18.169], [9.384, 8.681, 15.473], [8.301, 1.209, 15.842]]}, "structure_after_r2SCAN": {"cell_angstrom": [10.5, 10.5, 29.0], "elements": "Si Si O O Si O Si O Si Si O O O O O O Si O O Si O O Si O O O O O Si O O O O Si O O Si Si O O Si O Si Si O O Si Si O O O O O O Si O O O O O O O Si O O Si O Si Si O O Si O O O Hf Hf O Hf Hf O Hf Hf O O O O O O Hf O O O O O O O O O Hf Hf O O O Hf Hf O O O Hf O O O O Hf O Hf O O Hf Hf O Hf Hf Hf Hf O O O O O Hf O Hf O O O O O Hf O O O Hf Mg O Sr Sr Sr Sr O Mg O O Sr O Sr O O O", "tags": "1010111100011110001000011011000000011001111000111010100111000110000100011122122211121221221112212221211211121222212111221211212111222211212111221111111111111111", "positions_angstrom": [[10.077, 3.246, 12.032], [3.743, 7.962, 6.217], [9.617, 7.288, 12.768], [6.683, 7.696, 8.112], [9.35, 6.05, 11.785], [1.288, 7.892, 9.545], [5.735, 9.13, 13.321], [2.71, 5.637, 9.281], [7.82, 4.75, 7.27], [2.595, 2.684, 7.547], [5.491, 1.182, 6.384], [7.314, 2.633, 17.374], [6.058, 6.78, 10.49], [6.077, 0.159, 12.7], [3.553, 1.09, 13.004], [7.615, 5.301, 8.789], [2.109, 6.927, 8.527], [10.08, 1.79, 8.383], [4.217, 8.754, 13.008], [6.416, 6.373, 8.997], [4.412, 10.348, 8.346], [3.906, 3.559, 7.866], [4.159, 0.345, 6.809], [0.994, 9.043, 13.015], [6.64, 7.859, 12.791], [9.396, 4.462, 7.107], [4.533, 0.838, 10.693], [6.582, 9.767, 10.063], [6.806, 7.455, 6.501], [1.114, 6.364, 7.395], [6.284, 1.548, 8.88], [2.072, 2.208, 8.983], [2.573, 7.153, 5.365], [4.028, 4.717, 8.987], [5.128, 5.672, 8.334], [-0.001, 3.095, 10.471], [10.12, 7.912, 9.619], [6.64, 1.864, 7.315], [7.368, 5.939, 6.245], [3.249, 3.96, 12.996], [7.942, 1.14, 17.357], [10.28, 4.851, 12.273], [9.99, 8.844, 12.48], [9.496, 8.738, 6.573], [3.752, 9.564, 5.917], [1.523, 3.654, 6.873], [4.945, 1.229, 12.229], [0.63, 1.864, 9.633], [4.416, 4.166, 10.464], [0.493, 5.216, 5.177], [7.808, 5.611, 12.001], [6.892, 3.44, 7.038], [5.512, 2.754, 12.337], [9.544, 8.254, 8.134], [1.056, 6.641, 5.803], [9.651, 6.483, 10.227], [9.766, 8.956, 10.803], [0.626, 2.499, 13.009], [3.296, 7.754, 7.782], [2.926, 1.389, 6.656], [8.011, 1.134, 6.917], [8.98, 9.936, 13.046], [4.564, 4.079, 12.088], [10.473, 7.84, 5.62], [5.292, 7.533, 5.885], [9.605, 1.288, 6.889], [10.063, 10.273, 6.507], [5.513, 0.239, 9.495], [0.107, 3.94, 6.169], [7.954, 8.522, 6.03], [10.096, 2.412, 5.781], [6.448, 6.469, 12.016], [8.694, 4.233, 19.219], [4.842, 7.32, 15.623], [2.189, 3.666, 22.023], [8.908, 0.165, 23.405], [5.871, 8.873, 16.715], [4.907, 7.171, 21.83], [3.662, 0.167, 23.414], [6.323, 1.917, 22.304], [1.894, 7.896, 15.655], [1.249, 4.951, 16.624], [2.241, 2.288, 13.985], [10.159, 3.67, 21.819], [0.75, 1.868, 20.163], [10.158, 0.168, 21.823], [4.958, 1.921, 23.781], [7.3, 7.327, 17.271], [4.908, 0.171, 21.827], [1.075, 5.417, 22.305], [6.818, -0.051, 17.44], [10.249, 5.219, 15.331], [10.405, 6.278, 17.665], [10.157, 7.169, 21.82], [2.188, 7.169, 22.024], [8.857, 0.981, 18.692], [10.206, 1.92, 23.779], [7.766, 8.918, 23.828], [7.765, 5.413, 23.834], [10.392, 0.148, 19.603], [6.323, 8.917, 22.307], [1.746, 0.751, 15.228], [2.191, 7.248, 18.789], [2.515, 1.918, 23.84], [0.279, 7.18, 19.568], [10.429, 3.67, 19.711], [4.118, 9.464, 17.259], [2.516, 8.918, 23.839], [3.43, 1.779, 17.97], [3.66, 7.168, 23.416], [7.437, 0.167, 22.013], [4.908, 3.675, 21.829], [2.188, 0.168, 22.026], [6.272, 8.909, 20.164], [1.075, 1.917, 22.308], [6.273, 2.049, 20.151], [9.072, 6.678, 16.188], [6.433, 5.497, 20.159], [10.207, 8.914, 23.779], [8.912, 7.164, 23.406], [6.799, 3.59, 19.14], [7.764, 1.915, 23.828], [1.816, 1.674, 17.123], [7.044, 7.337, 19.466], [1.074, 8.917, 22.308], [3.116, 7.707, 17.146], [7.438, 3.668, 22.014], [8.943, 7.885, 19.34], [0.812, 3.437, 17.88], [5.272, 5.491, 12.616], [7.434, 7.165, 22.021], [3.66, 3.667, 23.415], [10.206, 5.415, 23.776], [8.911, 3.665, 23.404], [3.146, 5.656, 16.642], [0.909, 0.1, 17.94], [4.957, 5.418, 23.791], [6.392, 9.397, 14.813], [2.514, 5.418, 23.835], [5.728, 5.832, 16.698], [5.367, 4.434, 18.008], [0.965, 5.315, 20.172], [4.959, 8.92, 23.785], [6.32, 5.415, 22.312], [8.352, 9.928, 14.864], [0.682, 0.579, 10.525], [8.472, 3.316, 14.898], [8.34, 0.635, 11.032], [2.522, 9.837, 11.335], [4.747, 0.34, 19.374], [2.017, 3.344, 15.629], [0.886, 9.409, 15.067], [8.639, 2.7, 12.416], [0.856, 8.977, 20.217], [3.862, 5.634, 19.828], [7.434, 5.401, 15.687], [3.124, 6.779, 13.91], [5.124, 7.18, 18.21], [9.496, 8.458, 15.498], [8.692, 1.019, 15.912]]}, "run_times": ["melt and quench of 2 cells with the learned potential PET-MAD, 64 runs (160 atoms): 2,063 to 6,401 s each on 4 vCPUs (AMD EPYC, Intel Xeon).", "r²SCAN relaxation, 127 runs (160 atoms): 87 to 799 s each on 16 vCPUs (AMD EPYC, Intel Xeon).", "HSE06 single point, 4 runs (160 atoms): 402 to 529 s each on 16 vCPUs (AMD EPYC)."]}